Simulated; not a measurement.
{"about": "The threshold displacement energy is the least kinetic energy that one atom of a crystal has to be given for a defect to be left behind. It decides which ions and electrons damage the crystal in plasma etching, ion implantation and electron microscopy, and it depends strongly on the direction of the kick.", "case": "Sb, bonded to 4 Ga, in GaSb (zinc blende structure), kicked in one direction (random direction 1, along [−0.2 −1 −0.57], 29° from pointing at a bonded neighbour)", "series": ["Displacing Sb, bonded to 4 Ga, in GaSb (zinc blende structure), as the kick's direction (indexed in cubic axes) changes", "Displacing an atom X, bonded to 4 A, in crystals AX of the zinc blende structure, with the kick's direction fixed (random direction 1, along [−0.2 −1 −0.57], 29° from pointing at a bonded neighbour), as the crystal changes"], "method": "Born–Oppenheimer molecular dynamics in r²SCAN, in VASP (plane waves to 300 eV, the PAW files Ga, Sb, one mean-value k-point, no spin, and Gaussian smearing of 0.1 eV), in a cell of 144 atoms at the lattice constants of r²SCAN. One atom of the relaxed crystal is given the kick, and our own velocity Verlet integrator moves the atoms on VASP's forces. Friction on the half of the atoms that lie farthest from the kick stands in for the rest of the crystal. A trajectory ends once every atom is back on a site of its own element, though not necessarily its first one, or once the damage has stopped changing. What is left is then relaxed, and counts as damage if an atom is still out of place and the cell lies over 0.5 eV above the perfect one. The kick is raised in strides of 20%, or more while no atom gets far, and the first stride that leaves damage is halved. Where an atom first went over 1.8 bonds and came back, at under two thirds of the threshold, the kicks 9.5% on either side are tried too.", "limits": "The nuclei are classical and start at rest, with no thermal or zero-point motion, which would blur the threshold. The electrons stay in their lowest state without spin, so excited states and doping play no part. The cell as a whole is neutral, though a vacancy and an interstitial in it can take opposite charges. Damage counts as lasting if it's still there at the end, however small the barrier to its healing, so much of it may not survive at room temperature. A stronger kick doesn't always leave more damage, and a narrow window of damage can be missed between the kicks that were tried, or below them.", "tests_of_the_method": "The cell's size, the friction and the rules for ending a trajectory were tested without DFT, on 180 thresholds in eight classical models of Si, diamond, SiC, GaN, CdTe, quartz and MgO, against longer runs in cells of about 4,000 atoms with no friction, and with the damage relaxed in both. Of the thresholds for any damage, 60% were the same and 86% within 20%, but 8% differed by over a factor of 1.5, and those for a vacancy and an interstitial did about as well. In the same models a search in steps of 9.5% found a lower window of damage in a tenth of the cases, a median 30% lower. The PAW files' errors at short range are from two free atoms' energy in r²SCAN, in VASP at 400 eV, less that with all electrons, in PySCF. Of 24 relaxed vacancy–interstitial pairs that were drawn at random (in Al2O3, AlN, GaAs, Ge, MgO, Si3N4, SiC, SiGe, SiO2), and run for 0.5 ps at about 250 K, 24 lasted. ", "lab_check": "In tetrahedral semiconductors this method passed its check against measurements. It sets r²SCAN's least threshold for a vacancy and an interstitial, over 10 to 16 directions, against one study's least threshold for each atom, as measured by irradiation with electrons: Si in Si, 10.4 against 12.9 eV (−19%, Loferski and Rappaport, Phys. Rev. 111, 432 (1958)); Ge in Ge, 9.52 against 14.5 eV (−34%, Loferski and Rappaport, Phys. Rev. 111, 432 (1958)); C in diamond, 31.1 against 35 eV (−11%, Phys. Rev. B 14, 3690 (1976)); C in SiC (3C), 18 against 21 eV (−14%, Limoge, C. R. Physique 9, 370 (2008)); As in GaAs, 10.4 against 10 eV (+4%, Barry et al., IEEE Trans. Nucl. Sci. 37, 1726 (1990)); P in InP, 10.4 against 8 eV (+30%, Massarani and Bourgoin, Phys. Rev. B 34, 2470 (1986)); Ga in GaN, 23.7 against 19 eV (+25%, IEEE Trans. Nucl. Sci. (2002)). The median error is 19%, against a pass mark of 25%. Of the 13 pairs whose measured values differ by a factor of 1.5 or more, 11 are in the right order, against a mark of 80%, and the error in their log ratios is 32% of those ratios' size, against a mark of 50%. Our rule for an empty site was changed after InP's first results had been seen. That is 7 of the 14 atoms that were planned, and the rest were left out for their cost and their little use in chips. Indium in InP wasn't among them, as its two measurements disagree (3 to 4 eV, and 6.7), but our 10.4 eV is at least 55% over both, and with 6.7 the pairs' order would just miss its mark. Our damage may be among any element and has to last only a picosecond or less, whereas a measurement is put down to one element, and sees only defects that last far longer.", "crystal_in_r²SCAN": {"name": "GaSb (zinc blende structure)", "axes_in_which_directions_are_indexed_Å": {"a": [6.133, 0.0, 0.0], "b": [0.0, 6.133, 0.0], "c": [0.0, 0.0, 6.133]}, "volume_per_atom_Å³": 28.84, "masses_Da": {"Ga": 69.72, "Sb": 121.76}, "shortest_distance_between_the_supercell's_images_Å": 17.9, "the_struck_atom's_bonds_Å": {"Ga": [2.66, 2.66, 2.66, 2.66]}, "the_struck_atom's_Bader_charge": -0.31, "mean_Bader_charges": {"Ga": 0.31, "Sb": -0.31}}, "direction": {"name": "random direction 1, along [−0.2 −1 −0.57], 29° from pointing at a bonded neighbour", "unit_vector": [-0.171, -0.856, -0.489], "atoms_near_its_line": [{"element": "Ga", "ahead_Å": 0.3, "aside_Å": 2.64}, {"element": "Ga", "ahead_Å": 2.32, "aside_Å": 1.29}, {"element": "Sb", "ahead_Å": 4.12, "aside_Å": 1.35}, {"element": "Ga", "ahead_Å": 4.42, "aside_Å": 2.51}]}, "threshold_displacement_energy_in_r²SCAN": {"for_any_lasting_damage": {"eV": 13.7, "between_eV": [13.1, 14.3]}, "for_a_vacancy_and_an_interstitial": {"eV": 13.7, "between_eV": [13.1, 14.3]}, "about": "Each is the middle of the two kicks that it lies between. The second needs an empty site: one that is left over when as many sites as possible are each given an atom of their own, within 0.8 of their shortest bond, or 0.65 for an atom of another element that has a nearer site. The second is usually sought up to three times the first, or 153 eV. The first also counts switched bonds and swapped atoms, if they cost over 0.5 eV. Either counts damage among any of the crystal's elements, and not only the struck one."}, "kicks_tried_in_r²SCAN": [{"kick_eV": 6.91, "outcome": "no damage: the crystal healed", "farthest_move_of_the_struck_atom_Å": 1.54, "most_kinetic_energy_of_another_atom_eV": 2.5, "fs": 391, "steps": 68, "drift_in_energy_as_percent_of_the_kick": 0.2}, {"kick_eV": 8.29, "outcome": "no damage: the crystal healed", "farthest_move_of_the_struck_atom_Å": 1.82, "most_kinetic_energy_of_another_atom_eV": 3.0, "fs": 417, "steps": 71, "drift_in_energy_as_percent_of_the_kick": 0.2}, {"kick_eV": 9.95, "outcome": "no damage: the crystal healed", "farthest_move_of_the_struck_atom_Å": 2.19, "most_kinetic_energy_of_another_atom_eV": 3.5, "fs": 546, "steps": 95, "drift_in_energy_as_percent_of_the_kick": 0.3}, {"kick_eV": 11.9, "outcome": "no damage: the crystal healed", "farthest_move_of_the_struck_atom_Å": 2.56, "most_kinetic_energy_of_another_atom_eV": 4.2, "fs": 598, "steps": 107, "drift_in_energy_as_percent_of_the_kick": -0.3}, {"kick_eV": 13.1, "outcome": "no damage: the crystal healed", "farthest_move_of_the_struck_atom_Å": 2.74, "most_kinetic_energy_of_another_atom_eV": 4.6, "fs": 858, "steps": 144, "drift_in_energy_as_percent_of_the_kick": -0.3}, {"kick_eV": 14.3, "outcome": "damage (empty sites: 1 Ga; atoms between sites or sharing one: 1 Ga)", "farthest_move_of_the_struck_atom_Å": 2.89, "most_kinetic_energy_of_another_atom_eV": 4.9, "stored_energy_eV": 4.07, "fs": 1173, "steps": 180, "drift_in_energy_as_percent_of_the_kick": -0.1}], "course_of_the_weakest_damaging_kick_in_r²SCAN": {"kick_eV": 14.3, "columns": ["fs", "the struck atom's distance from its site, Å", "its kinetic energy, eV", "the cell's potential energy, eV"], "rows": [[7.58, 0.36, 13.62, 0.67], [10.0, 0.47, 13.07, 1.2], [15.01, 0.69, 11.44, 2.69], [23.38, 1.02, 7.97, 4.94], [33.57, 1.33, 5.51, 4.59], [52.34, 1.8, 3.95, 5.27], [78.31, 2.31, 2.17, 7.06], [115.21, 2.76, 0.5, 9.8], [175.62, 2.89, 0.02, 11.41], [258.12, 2.77, 0.14, 11.56], [385.62, 2.08, 0.42, 8.98], [573.12, 0.96, 0.55, 8.23], [865.62, 0.3, 0.57, 7.18]], "highest_potential_energy": {"eV": 11.59, "as_percent_of_the_kick": 81, "fs": 250.6, "the_struck_atom's_distance_from_its_site_Å": 2.79}, "most_kinetic_energy_of_another_atom": {"element": "Ga", "eV": 4.94, "fs": 43.1}, "closest_approaches_Å": {"Ga–Ga": 2.56, "Ga–Sb": 1.99, "Sb–Sb": 2.6}, "error_of_the_PAW_files_for_two_free_atoms_that_close_as_percent_of_the_kick": {"Ga–Sb": -0.7}}, "what_it_leaves_in_r²SCAN": {"kick_eV": 14.3, "the_struck_atom_ends": "on its own site, 0.3 Å from its start", "empty_sites": [{"element": "Ga", "from_the_struck_atom's_site_Å": 2.66}], "atoms_out_of_place": 1, "those_atoms": [{"atom": "another Ga (number 120)", "moved_Å": 5.22, "nearest_site": "Sb", "from_that_site_Å": 2.61, "from_the_nearest_empty_site_or_its_periodic_image_Å": 5.22, "neighbours_Å": [["Sb", 2.75], ["Sb", 2.75], ["Sb", 2.75], ["Sb", 2.79]]}], "atoms_that_took_a_like_atom's_site": 0, "stored_energy_eV": 4.07, "stored_as_percent_of_the_kick": 28}, "energies_by_method": {"about": "Single points in VASP, without spin, on the r²SCAN structures from the kick of 14.3 eV, each less the perfect cell's energy in the same method. They show how far the methods agree on the energies behind the threshold, and aren't thresholds themselves.", "potential_energy_of_its_highest_frame": {"r²SCAN": {"eV": 11.59}, "PBEsol": {"eV": 9.82, "percent_over_r²SCAN": -15.2}, "RPBE": {"eV": 9.96, "percent_over_r²SCAN": -14.1}, "HSE06": {"eV": 12.26, "percent_over_r²SCAN": 5.8}, "with_other_settings": {"r²SCAN on four k-points": {"eV": 11.52, "percent_over_r²SCAN": -0.5}}, "the_methods_agree_on_its_sign": true}, "energy_stored_in_the_relaxed_damage": {"r²SCAN": {"eV": 4.07}, "PBEsol": {"eV": 3.18, "percent_over_r²SCAN": -21.9}, "RPBE": {"eV": 3.15, "percent_over_r²SCAN": -22.7}, "HSE06": {"eV": 4.66, "percent_over_r²SCAN": 14.3}, "with_other_settings": {"r²SCAN on four k-points": {"eV": 4.0, "percent_over_r²SCAN": -1.6}}, "the_methods_agree_on_its_sign": true}, "spin": "In r²SCAN, a start from parallel moments on the atoms around the damage finds no lower state with spin."}, "projectiles_from_r²SCAN's_threshold_for_any_damage": {"about": "The least energy with which each could hand a free atom of this element 13.7 eV, in one head-on collision. These aren't a real ion's thresholds: it loses energy on its way in and pushes on several atoms at once, but in a compound can hand on more by way of another element's atom.", "ions_eV": {"H": 421.0, "He": 111.0, "B": 45.7, "F": 29.3, "Ar": 18.4, "As": 14.5, "Xe": 13.7}, "electron_keV": 508.0}, "structures": {"about": "Lengths are in Å, positions are Cartesian, and atoms are counted from 0.", "primitive_cell": {"symbols": ["Ga", "Sb"], "cell": [[0.0, 3.0667, 3.0667], [3.0667, 0.0, 3.0667], [3.0667, 3.0667, 0.0]], "positions": [[3.0667, 0.0, 3.0667], [1.5333, 1.5333, 1.5333]]}, "struck_atom_of_the_primitive_cell": 1, "supercell_in_primitive_vectors": [[-5, 2, 2], [-2, 5, -1], [2, 1, -5]], "struck_atom_of_the_supercell": {"number": 1, "starts_at": [16.867, -10.733, -1.533]}, "supercell_after_the_kick_of_14.3_eV": {"symbols": ["Ga", "Sb", "Ga", "Sb", "Ga", "Sb", "Ga", "Sb", "Ga", "Sb", "Ga", "Sb", "Ga", "Sb", "Ga", "Sb", "Ga", "Sb", "Ga", "Sb", "Ga", "Sb", "Ga", "Sb", "Ga", "Sb", "Ga", "Sb", "Ga", "Sb", "Ga", "Sb", "Ga", "Sb", "Ga", "Sb", "Ga", "Sb", "Ga", "Sb", "Ga", "Sb", "Ga", "Sb", "Ga", "Sb", "Ga", "Sb", "Ga", "Sb", "Ga", "Sb", "Ga", "Sb", "Ga", "Sb", "Ga", "Sb", "Ga", "Sb", "Ga", "Sb", "Ga", "Sb", "Ga", "Sb", "Ga", "Sb", "Ga", "Sb", "Ga", "Sb", "Ga", "Sb", "Ga", "Sb", "Ga", "Sb", "Ga", "Sb", "Ga", "Sb", "Ga", "Sb", "Ga", "Sb", "Ga", "Sb", "Ga", "Sb", "Ga", "Sb", "Ga", "Sb", "Ga", "Sb", "Ga", "Sb", "Ga", "Sb", "Ga", "Sb", "Ga", "Sb", "Ga", "Sb", "Ga", "Sb", "Ga", "Sb", "Ga", "Sb", "Ga", "Sb", "Ga", "Sb", "Ga", "Sb", "Ga", "Sb", "Ga", "Sb", "Ga", "Sb", "Ga", "Sb", "Ga", "Sb", "Ga", "Sb", "Ga", "Sb", "Ga", "Sb", "Ga", "Sb", "Ga", "Sb", "Ga", "Sb", "Ga", "Sb", "Ga", "Sb"], "cell": [[12.2667, -9.2, -9.2], [12.2667, -9.2, 9.2], [-12.2667, -9.2, 9.2]], "positions": [[18.31, -12.24, -0.07], [16.7, -10.87, -1.69], [18.39, -15.33, 3.05], [16.85, -13.81, 1.51], [18.39, -18.39, 6.14], [16.87, -16.86, 4.6], [21.49, -15.34, 6.12], [19.94, -13.81, 4.59], [18.39, -21.47, 9.21], [16.87, -19.94, 7.67], [12.37, -9.26, -3.14], [10.77, -7.69, -4.58], [12.37, -12.33, -0.07], [10.81, -10.71, -1.51], [15.39, -9.24, -0.06], [13.81, -7.68, -1.53], [12.27, -15.34, 3.07], [10.78, -13.79, 1.51], [15.34, -12.25, 3.04], [13.81, -10.72, 1.5], [12.26, -18.4, 6.13], [10.73, -16.87, 4.6], [15.34, -15.31, 6.12], [13.8, -13.78, 4.59], [18.43, -12.25, 6.11], [16.87, -10.73, 4.6], [12.27, -21.48, 9.2], [10.74, -19.95, 7.66], [15.35, -18.39, 9.2], [13.82, -16.87, 7.65], [18.42, -15.33, 9.19], [16.9, -13.79, 7.64], [12.26, -24.53, 12.27], [10.73, -23.0, 10.72], [9.23, -9.19, -0.01], [7.68, -7.67, -1.54], [6.12, -15.34, 3.07], [4.59, -13.8, 1.54], [9.23, -12.27, 3.04], [7.69, -10.74, 1.51], [12.28, -9.21, 3.05], [10.74, -7.65, 1.54], [6.06, -18.46, 6.18], [4.6, -16.88, 4.6], [9.2, -15.34, 6.12], [7.68, -13.8, 4.58], [12.28, -12.25, 6.12], [10.73, -10.72, 4.59], [15.34, -9.18, 6.12], [13.8, -7.67, 4.59], [9.13, -18.46, 9.14], [7.64, -16.87, 7.65], [12.3, -15.3, 9.14], [10.73, -13.78, 7.65], [15.45, -12.15, 9.14], [13.79, -10.7, 7.66], [9.19, -21.47, 12.24], [7.62, -19.95, 10.72], [12.3, -18.46, 12.29], [10.71, -16.88, 10.71], [3.07, -12.27, 3.08], [1.55, -10.75, 1.51], [6.16, -9.2, 3.05], [4.63, -7.67, 1.52], [9.19, -6.13, 3.07], [7.64, -4.59, 1.56], [3.07, -15.34, 6.13], [1.53, -13.8, 4.6], [6.17, -12.28, 6.13], [4.63, -10.75, 4.59], [9.19, -9.19, 6.13], [7.66, -7.66, 4.6], [6.12, -15.33, 9.19], [4.6, -13.79, 7.66], [9.22, -12.26, 9.22], [7.68, -10.73, 7.68], [12.27, -9.18, 9.21], [10.73, -7.66, 7.66], [6.12, -18.39, 12.26], [4.6, -16.87, 10.71], [9.15, -15.3, 12.3], [7.65, -13.78, 10.72], [12.37, -12.14, 12.35], [10.76, -10.72, 10.76], [9.21, -18.4, 15.35], [7.65, -16.88, 13.82], [3.23, -6.08, 3.12], [1.63, -4.51, 1.47], [6.07, -3.13, 3.15], [4.63, -1.49, 1.6], [0.0, -12.27, 6.14], [-1.55, -10.75, 4.61], [3.18, -9.26, 6.24], [1.63, -7.72, 4.68], [6.06, -6.08, 6.06], [4.42, -4.41, 4.81], [0.01, -15.34, 9.19], [-1.54, -13.8, 7.68], [3.07, -12.27, 9.21], [1.53, -10.74, 7.68], [6.15, -9.2, 9.22], [4.64, -7.63, 7.71], [9.19, -6.13, 9.18], [7.63, -4.61, 7.66], [3.07, -15.34, 12.26], [1.53, -13.8, 10.74], [6.13, -12.26, 12.27], [4.6, -10.72, 10.74], [9.22, -9.19, 12.28], [7.68, -7.66, 10.75], [6.13, -15.33, 15.34], [4.6, -13.8, 13.8], [9.16, -12.16, 15.44], [7.66, -10.72, 13.8], [6.14, -18.4, 18.42], [4.6, -16.87, 16.88], [2.98, -0.05, 3.15], [1.54, 1.53, 1.56], [0.09, -6.07, 6.27], [-1.56, -4.52, 4.68], [0.07, -6.09, 3.11], [1.79, -1.72, 4.83], [-3.08, -12.27, 9.22], [-4.59, -10.73, 7.68], [0.0, -9.2, 9.22], [-1.51, -7.67, 7.68], [2.98, -6.08, 9.14], [1.77, -4.4, 7.49], [0.0, -12.27, 12.27], [-1.55, -10.74, 10.75], [3.06, -9.19, 12.27], [1.53, -7.66, 10.73], [0.0, -15.33, 15.32], [-1.54, -13.79, 13.8], [3.06, -12.27, 15.33], [1.54, -10.73, 13.8], [3.06, -15.34, 18.41], [1.53, -13.81, 16.86], [-3.04, -6.13, 9.21], [-4.6, -4.6, 7.68], [-3.09, -9.21, 12.28], [-4.59, -7.65, 10.74], [-3.1, -12.28, 15.34], [-4.63, -10.74, 13.81]]}}, "run_times": ["r²SCAN relaxation of the crystal's own cell in VASP (2 atoms): 38 s on 16 vCPUs (AMD EPYC).", "r²SCAN relaxation in VASP (144 atoms): 487 s on 32 vCPUs (AMD EPYC).", "a leg of a r²SCAN trajectory in VASP, 8 runs (144 atoms): 2,123 to 3,659 s each on 32 vCPUs (AMD EPYC, Intel Xeon).", "r²SCAN relaxation after a trajectory, in VASP (144 atoms): 520 s on 32 vCPUs (AMD EPYC).", "single points in VASP (r²SCAN, PBEsol, RPBE), 3 runs (144 atoms): 148 to 232 s each on 32 vCPUs (AMD EPYC).", "single point in VASP (r²SCAN), 4 runs (144 atoms): 243 to 453 s each on 32 vCPUs (AMD EPYC, Intel Xeon).", "single points in VASP (r²SCAN, HSE06), 3 runs (144 atoms): 1,754 to 1,991 s each on 32 vCPUs (AMD EPYC, Intel Xeon).", "r²SCAN single point in VASP, with Bader's charges by critic2 (144 atoms): 167 s on 32 vCPUs (Intel Xeon)."]}